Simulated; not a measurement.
{"formula": "CdZrI6", "space_group": "P-31m", "property": "electric field gradients and quadrupole couplings", "method": {"name": "r²SCAN+rVV10", "program": "dft", "known_error": "In our tests on 74 crystals, 83 quadrupole couplings of various elements lay typically 10% from the measured ones, and within 25% four times in five, though small ones can be far off."}, "notes": ["The gradients are for atoms at rest. Vzz is the tensor's principal value of largest size. A coupling is the size of eQVzz/h, for the isotope's tabulated quadrupole moment Q (Stone, IAEA, INDC(NDS)-0833, 2021).", "Spin–orbit coupling is left out, which can move the gradients at and beside I. In our tests it moved some heavy elements' by next to nothing, and Bi's in Bi₂Se₃ by over half.", "The remaining notes are on the crystal's structure and ground state.", "The gap of a halide in r²SCAN+rVV10 is typically 25 to 35% too narrow, by our tests.", "With spin–orbit coupling a gap in r²SCAN+rVV10 is usually too narrow, so it needn't be nearer the real one than the gap without."], "structure": {"cell": {"a": 7.218, "c": 6.997}, "sites": [["Cd", "1a", 0, 0, 0], ["Zr", "1b", 0, 0, 0.5], ["I", "6k", 0.325, 0, 0.2616]], "relaxed_in": "r²SCAN+rVV10", "starting_structure": "a calculated one from the Alexandria database"}, "values": {"sites": {"Cd": {"Vzz_1e21_V_per_m2": -1.24, "asymmetry": 0.0}, "Zr": {"Vzz_1e21_V_per_m2": 1.22, "asymmetry": 0.0, "isotope": "91Zr", "quadrupole_coupling_size_MHz": 5.19, "highest_NQR_line_MHz": 1.56}, "I": {"Vzz_1e21_V_per_m2": -26.9, "asymmetry": 0.51, "Vzz_axis": "at right angles to c", "isotope": "127I", "quadrupole_coupling_size_MHz": 448, "highest_NQR_line_MHz": 129}}}, "ground_state": {"method": "r²SCAN+rVV10", "program": "dft", "energy_above_hull_meV_per_atom": 34, "magnetic_order": "none"}, "notes_on_the_results": {"notes": ["By Löwdin's projections, I's p orbital along the axis of Vzz holds 1.88 electrons, and the two across it 1.73 each on average. These counts move charge from anions to cations, so they compare only between sites with like neighbours, and to about 0.03 electron. In our tests an imbalance of under 0.2 electron followed the gradient poorly.", "The remaining notes are on the crystal's structure and ground state.", "The crystal's relaxation began in space group C2/m with 8 atoms in the primitive cell, and ended within 0.03 Å of the higher symmetry of space group P-31m."]}, "run_times": {"this_property": ["r²SCAN+rVV10 single point with electric field gradients (8 atoms, 120 k-points): 45 s on 4 vCPUs (Intel Xeon).", "r²SCAN+rVV10 single point (8 atoms, 120 k-points): 61 s on 4 vCPUs (Intel Xeon).", "Together these used 7.1 vCPU-minutes."]}}